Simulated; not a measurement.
{"formula": "Na4PuO4", "space_group": "C2/m", "property": "refractive index and optical absorption", "method": {"name": "r²SCAN by independent particles, moved to HSE06's gap, without excitons, local fields, phonons or spin–orbit coupling", "program": "dft", "known_error": "We have no test on magnets, and in our tests on 54 other crystals with direct gaps over 1.2 eV, it missed the refractive index measured below the gap by 3% on average."}, "notes": ["Spin–orbit coupling, which is left out, splits a partly filled f shell, and may change the gap and this spectrum markedly.", "The onsets share the error of HSE06's gap. We have no test on such magnets, and in our tests on four magnetic dioxides of actinides HSE06 missed the measured gap by 0.3 eV on average.", "The remaining notes are on the crystal's structure and ground state.", "A partly filled 5f shell has several states in r²SCAN, and a calculation can end in one that is up to 0.1 eV per atom above the lowest, with another gap and another ranking of the magnetic orders.", "r²SCAN puts the filled 5f levels of plutonium too high and the empty ones too low, so the real gap may be much wider than r²SCAN's, as it was by 1.5 to 2 eV in our tests of three dioxides.", "With spin–orbit coupling a gap in r²SCAN is usually too narrow, so it needn't be nearer the real one than the gap without.", "r²SCAN can choose the wrong magnetic order, or give one to a crystal that really has none."], "caution": "Some of these results are doubtful; see the notes after them.", "structure": {"cell": {"a": 11.351, "b": 3.481, "c": 8.136, "beta": 121.95}, "sites": [["Na", "4i", 0.2045, 0, 0.82], ["Na", "4i", 0.3662, 0, 0.6013], ["Pu", "2a", 0, 0, 0], ["O", "4i", 0.198, 0, 0.2759], ["O", "4i", 0.4248, 0, 0.1081]], "relaxed_in": "r²SCAN", "starting_structure": "a calculated one from the Alexandria database"}, "values": {"refractive_index_at_long_wavelengths": 1.78, "electronic_permittivity": 3.16, "refractive_index_at_589_nm": 1.84, "refractive_index_at_589_nm_by_polarisation": {"at 29° from a": 1.74, "along b": 1.83, "at 61° from c": 1.95}, "birefringence_at_long_wavelengths": 0.157, "birefringence_at_589_nm": 0.209, "abbe_number": null, "onset_of_direct_absorption_at_1_per_μm_eV": 2.65, "onset_above_band_gap_eV": 0.01, "onset_of_direct_absorption_at_10_per_μm_eV": 5.21, "direct_absorption_at_589_nm_per_μm": 0, "efficiency_of_an_ideal_solar_cell_0.5_μm_thick_by_direct_absorption_percent": 9.4}, "ground_state": {"method": "r²SCAN", "program": "dft", "energy_above_hull_meV_per_atom": 7, "magnetic_order": "antiferromagnetic"}, "notes_on_the_results": {"notes": ["Every transition is moved up by 1.67 eV, which makes the least direct gap 2.64 eV, as in HSE06. That is also its band gap.", "The transition across r²SCAN's least direct gap is weak: its Kane energy 2|p|²/m is 0.15 eV, as a mean over polarisations. The first transition at that point whose mean Kane energy is 1 eV or more lies 2.63 eV higher.", "Some polarisation reaches 1 per μm at 2.64 eV, and at 2.95 eV all of them do, a spread of 0.32 eV. The first polarisation lies at 53° from c and the last at 20° from a, 88° apart.", "Up to 10 eV, the mean ε₂, smoothed by 0.1 eV, has peaks of 0.65 at 3.2 eV, 3.0 at 5.5 eV, 3.6 at 6.8 eV and 2.4 at 8.8 eV.", "The mean index rises by 0.0907 from 656 to 486 nm, for an Abbe number of 9.3, which doesn't count, since the crystal absorbs at or near those wavelengths.", "Sunlight (AM1.5G) offers 4.7 mA/cm² above the band gap of 2.64 eV, of which a film 500 nm thick on a mirror, with no reflection at its front, absorbs 4.4. With only the radiative loss of a perfect absorber with that gap, a film's efficiency would be 9.4%. That is as uncertain as the absorption near the edge.", "The shift exceeds the gap that it corrects, so the strength of the absorption near the edge is uncertain. Where that absorption is strong, the index is uncertain too, even at long wavelengths. In a magnet one shift for all transitions is crude, and those within an ion's own shell, which colour many such crystals, are missing. With Pu, spin–orbit coupling could lower the edge by anything from almost nothing to about 1.2 eV, and no value from this spectrum is corrected for that. If p, d or f levels of Pu form a band edge, spin–orbit coupling mixes them, which can brighten a weak or forbidden transition, though not one that parity forbids, and can shrink the spread between polarisations. r²SCAN misplaces the f levels of Pu, so the transitions from or to them are unreliable.", "The remaining notes are on the crystal's structure and ground state.", "The ground state's moments on plutonium are the spins alone, without the orbital moments that spin–orbit coupling brings. The real moments on plutonium, and their order, may be quite different, or they may vanish."]}, "run_times": {"this_property": ["HSE06 single point with band energies, 2 runs (18 atoms, 36 k-points, bands at 6 k-points, spin-polarised): 11 min each on 16 vCPUs (Intel Xeon).", "PBEsol+U single point, 2 runs (18 atoms, 12 k-points, spin-polarised): 13 to 22 s each on 4 vCPUs (Intel Xeon).", "PBEsol+U search for the lowest filling of the orbitals (18 atoms, 12 k-points, spin-polarised, light settings): 61 s on 4 vCPUs (Intel Xeon).", "r²SCAN single point with independent-particle optics, 2 runs (18 atoms, 144 k-points, spin-polarised): 73 s (1 k-point for the optics, 48 empty bands) and 36 min (82 empty bands, k·p interpolation between the k-points) on 16 vCPUs (Intel Xeon).", "Together these used 16 vCPU-hours."]}}